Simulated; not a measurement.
{"material": "amorphous Al₇₇Hf₁₇Sr₆ oxide", "nominal_atomic_percent": {"Al": 30.14, "Hf": 6.65, "O": 60.86, "Sr": 2.35}, "how_its_cells_were_made": "The learned potential PET-MAD-S 1.6 cooled 6 melts of about 100 atoms (starting temperature 3300 to 3500 K) at 73 to 77 K/ps, with its pressure corrected to DFT's, to 45% of their starting temperature, and then to 300 K in a few ps. VASP, in r²SCAN+rVV10 without spin, then relaxed each glass's atoms and volume at 0 K. Springs kept the hot anions from pairing. So fast a quench leaves more disorder than a real glass has, and the composition may really crystallise or unmix.", "cell": "Number 3 of 6. One cell's values scatter about the glass's.", "atoms_in_the_cell": {"Al": 30, "Hf": 7, "O": 61, "Sr": 2}, "structure": {"method": "A learned potential's quench, last relaxed in r²SCAN+rVV10 by our DFT code.", "cubic_cell_side_angstrom": 10.368, "positions_angstrom": {"Al": [[3.02, 7.45, 6.14], [0.15, 8.85, 2.74], [6.26, 9.09, 3.94], [2.68, 4.8, 7.76], [0.99, 5.54, 10.16], [0.61, 3.08, 9.13], [10.0, 0.72, 8.04], [5.39, 4.09, 2.13], [10.32, 7.11, 5.61], [7.37, 1.0, 2.46], [1.13, 8.6, 8.14], [6.51, 7.62, 9.52], [2.98, 7.75, 3.39], [1.43, 0.72, 0.53], [1.95, 8.01, 0.41], [1.03, 1.48, 6.01], [7.26, 7.36, 6.26], [5.4, 5.83, 7.89], [9.11, 9.91, 4.77], [3.22, 10.16, 8.31], [3.57, 9.95, 5.5], [7.97, 3.94, 3.56], [2.41, 3.39, 1.62], [3.8, 2.5, 6.74], [4.33, 6.57, 0.57], [7.28, 0.53, 9.66], [0.29, 5.8, 2.82], [5.55, 6.43, 3.71], [0.11, 1.89, 3.11], [6.25, 4.34, 5.58]], "Hf": [[8.07, 6.43, 1.78], [9.29, 8.43, 10.17], [8.16, 3.09, 0.45], [2.15, 4.46, 4.51], [4.62, 2.29, 9.68], [4.52, 1.71, 3.77], [4.59, 9.82, 1.18]], "O": [[10.08, 5.77, 1.1], [6.36, 7.37, 7.78], [1.23, 7.38, 2.69], [3.61, 0.55, 2.56], [3.09, 0.75, 10.18], [0.78, 2.6, 4.58], [4.15, 3.37, 0.94], [5.3, 8.09, 0.35], [1.46, 4.52, 2.6], [4.31, 1.16, 7.82], [4.75, 5.81, 2.12], [7.83, 3.49, 5.25], [9.83, 0.48, 6.1], [7.5, 9.16, 9.57], [3.7, 6.15, 7.3], [3.82, 3.57, 8.33], [1.07, 4.9, 8.4], [0.41, 2.4, 7.45], [6.55, 2.72, 9.76], [7.81, 0.52, 4.06], [3.53, 3.42, 3.32], [3.78, 8.96, 6.94], [1.61, 0.04, 7.5], [4.76, 8.06, 3.81], [2.51, 8.78, 4.75], [6.17, 4.6, 3.73], [2.57, 8.78, 9.25], [0.57, 5.69, 4.75], [8.0, 6.83, 10.14], [3.24, 8.32, 1.65], [0.84, 9.43, 0.96], [2.6, 6.31, 0.23], [5.16, 0.07, 4.86], [9.09, 8.28, 1.81], [2.55, 3.76, 6.32], [8.87, 6.72, 6.5], [10.25, 0.15, 3.34], [1.37, 1.9, 1.86], [8.94, 5.4, 3.3], [7.38, 8.91, 5.41], [6.41, 4.53, 7.33], [6.1, 6.24, 5.45], [1.6, 3.78, 0.08], [8.07, 1.04, 0.83], [9.94, 9.35, 8.49], [2.9, 1.27, 5.54], [8.88, 2.68, 2.59], [6.95, 7.39, 3.08], [7.14, 4.51, 1.46], [3.18, 6.27, 4.61], [6.09, 2.31, 2.61], [5.35, 5.94, 9.64], [0.57, 7.33, 9.6], [9.91, 8.36, 4.45], [0.34, 1.36, 9.69], [5.12, 2.87, 5.6], [9.37, 3.78, 9.52], [1.29, 7.5, 6.76], [5.55, 0.44, 10.06], [8.25, 1.14, 8.34], [6.21, 9.98, 2.34]], "Sr": [[9.0, 4.41, 7.19], [7.0, 1.2, 6.29]]}}, "density": {"method": "The volume that VASP's r²SCAN+rVV10 gave after the learned potential's quench.", "known_error": "It was 4% from the measured density (root mean square) in 45 oxide glasses and dense films.", "g_per_cm3": 4.78}, "thermal_conductivity": {"method": "Calculated by the harmonic theory of Allen and Feldman, in r²SCAN+rVV10 without spin, by our plane-wave PAW DFT code. That relaxed the cell's atoms again at its volume, to 0.003 eV/Å, and found its force constants by perturbation theory, at 500 eV and Γ. They were interpolated to 4×4×4 wavevectors, with the long-ranged forces of the Born charges. A mode's diffusivity sums its couplings to the others by the heat flux, and we gave that sum's delta function a Gaussian's standard deviation of 1.4 meV, which is four spacings of the lower half of the modes. The modes have Bose–Einstein statistics, and the structure is frozen at every temperature. Anharmonicity, the long free paths of sound waves, any electrons' heat and a film's interfaces are left out.", "known_error": "It usually reads low, and it failed its check on films. For about 55 bulk oxide glasses at room temperature, it gave a median 0.8 of the measured value, and 0.65 to 1.1 for eight in ten. About a quarter of those were measured as diffusivities, which we multiplied by our own heat capacities. For 19 oxide and nitride films the median was 0.8 too, but that range was 0.5 to 1.6, and it predicted the changes between one laboratory's films no better than assuming none. In–Zn and In–Ga–Zn oxides read 0.45 to 0.75, and no oxide of Hf or Zr could be checked. Other temperatures are nearly unchecked, and the cold values can be much lower still, as Si₃N₄'s was at 100 K.", "at_300_k_w_per_m_k": 1.09, "along_x_y_and_z_at_300_k_w_per_m_k": [1.03, 1.16, 1.08], "by_temperature_w_per_m_k": {"100 K": 0.421, "150 K": 0.654, "200 K": 0.841, "250 K": 0.984, "300 K": 1.09, "400 K": 1.23, "500 K": 1.31, "600 K": 1.36}}, "dielectric_response": {"method": "Perturbation theory in r²SCAN+rVV10 by our DFT code, on a shifted 2×2×2 mesh, with the ions' part from the harmonic modes at Γ. One soft mode can dominate that part in a cell.", "known_error": "These weren't themselves checked against measurements. In 356 oxide cells both constants were a median 2% above those of a method in VASP, whose static constant erred by about 25% against measured oxides. That one was 1.6 to 1.8 times too high for five of nine films with much La or Zr, and only 0.4 to 0.6 of the four highest measured constants, those of Nb₂O₅, SrTa₂O₆, LaLuO₃ and a bismuth borate.", "electronic_dielectric_constant": 3.17, "static_dielectric_constant": 13.4, "mean_born_charges_e": {"Al": 2.85, "Hf": 4.52, "O": -2.0, "Sr": 2.53}}, "run_times": ["r²SCAN+rVV10 relaxation, perturbation theory with a field and Allen–Feldman sums in our DFT code (100 atoms): 536 s on 16 vCPUs (AMD EPYC)."]}